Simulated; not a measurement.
{"material": "amorphous SiO₂/largely crystalline HfO₂ with an oxide layer of 75% Gd and 25% Be", "family": "dipole layers between amorphous silica and largely crystalline hafnia", "design": {"dopant": "Be", "codopant": "Gd", "share": 75}, "added_cations_1e14_per_cm2": {"Be": 1.81, "Gd": 5.44}, "method": "Learned potentials made this structure. NEP89 quenched the two films, and PET-MAD relaxed them, and then, with every mass set to 25 u, melted the middle of the stack at 5000 K, held it at 3200 K for 4.5 ps, cooled it to 1400 K in 9 ps and then to 100 K, and relaxed it. r²SCAN in VASP at 420 eV (PAW, Γ point, dipole correction) then relaxed it for up to 12 steps, towards 0.12 eV/Å. Atoms tagged 0 stayed where the potentials put them, and those tagged 2 moved as one body. A threshold shift is the vacuum step of a blank, which is the same stack with a layer of HfO₂, less this stack's. The learned potential is poor for open 4f shells, so it melted Y in place of Gd, and only the DFT relaxation tells the two apart. There Gd is trivalent, with its 4f electrons held in the core, so their levels are left out of the gap. Our DFT code has no PAW file of Eu, Gd or Yb with 4f in the core, so VASP calculated these cells. The undoped ones are our DFT code's.", "check_against_measurements": "This method missed its check: for six elements, differences between mean shifts were 0.32 V off, where 0.25 was allowed and predicting no change gives 0.44. That supports a large change's direction, and not its size. The other quantities are unchecked. No measured shift was compared for Be. Measured with Gd alone, in other stacks: about −0.35 V from a cap of unknown dose, though +0.11 V without the gate's silicon overlayer (Caraveo-Frescas et al., Applied Physics Letters, 2012).", "limits": "There is no silicon channel, gate metal or fixed charge, and the layer was put at the interface by hand. The potentials have no explicit long-range electrostatics. PET-MAD's energies favour large dipoles more than r²SCAN's do, so it probably exaggerates differences between layers. The slab's free faces can set its gap. The melt's height is fixed by an assumed volume for each oxide, which the added thickness mostly repeats.", "note": "This is one small glass. Its step scatters from glass to glass by 0.6 to 1.2 V, depending on the layer, so only the mean of many is a prediction. A state's shares are of its weight inside VASP's PAW spheres, and another division would give other shares.", "zero_of_the_shifts": "The blank only adds HfO₂ to HfO₂, which should shift nothing, yet its vacuum step lies 0.26 ± 0.05 V from that of the stack with no layer, for an unknown cause. So the zero of these shifts is unsure by about that much, and those from the blank were mostly more negative than the measured ones.", "threshold_shift_of_all_cells_V": {"mean": -0.339, "standard_error": 0.062, "cells": 125, "mean_from_the_stack_with_no_layer": -0.072}, "r2SCAN": {"vacuum_step_hafnia_less_silica_eV": -1.601, "slab_gap_eV": 3.827, "highest_filled_state_shares": {"O": 0.91, "Si": 0.0, "Hf": 0.02, "Gd": 0.06, "Be": 0.0}, "lowest_empty_state_shares": {"O": 0.14, "Si": 0.0, "Hf": 0.86, "Gd": 0.0, "Be": 0.01}, "threshold_shift_V": -0.102, "largest_force_left_eV_per_angstrom": 0.073, "dopants": {"Be": {"effective_coordination_number": 2.96, "oxygen_bond_angstrom": 1.596, "share_of_its_oxygens_on_Si": 0.0, "share_of_its_oxygens_on_Hf": 1.0}, "Gd": {"effective_coordination_number": 4.92, "oxygen_bond_angstrom": 2.273, "share_of_its_oxygens_on_Si": 0.65, "share_of_its_oxygens_on_Hf": 0.54}}, "Si_O_Si_bridges": 39, "oxygens_on_one_Si": 18, "O_O_bonds": 0}, "structure_from_the_learned_potentials": {"cell_angstrom": [10.5, 10.5, 29.0], "elements": "O O O O O Si Si Si Si O Si Si O O O O O O O O Si Si O O Si Si O O O O Si O O Si Si O O Si O O Si Si Si Si O Si O O O O O O Si Si O O O Si O O O O O Si O O O O O Si O O Hf O Hf Hf Hf Hf O O O O O O O O O O O Hf O O O O O O O O O O O O O O Hf Hf Hf O O O O O Hf Hf Hf O O O O O Hf Hf Hf Hf Hf Hf O Hf O Hf Hf O O O O O Hf Hf O O Hf O O O Gd Be O O Gd O Gd O Gd O Gd O O O Gd Be O O O", "tags": "0110100111100100111001010110001111000011111110111000011100000000001110012211112111212112212221211212122112122121212112121221222211221111212221121111111111111111111", "positions_angstrom": [[1.5, 6.109, 8.68], [8.714, 3.892, 10.314], [8.989, 10.223, 12.284], [9.453, 1.032, 5.353], [3.272, 9.337, 10.307], [4.208, 8.184, 6.358], [9.647, 2.476, 6.148], [8.741, 8.826, 13.098], [1.827, 8.755, 10.906], [5.237, 0.118, 11.352], [7.25, 4.057, 9.615], [3.072, 6.487, 8.547], [7.533, 4.379, 8.049], [4.222, 4.379, 11.216], [8.498, 3.562, 5.734], [2.8, 2.696, 7.672], [2.189, 1.794, 9.928], [0.845, 4.107, 10.956], [10.073, 8.204, 13.701], [9.347, 2.106, 7.711], [7.524, 4.675, 6.463], [9.858, 4.838, 10.949], [7.769, 8.031, 7.792], [0.073, 1.836, 11.64], [6.704, 9.218, 7.822], [0.254, 7.039, 9.011], [6.521, 5.387, 10.366], [3.265, 4.152, 5.588], [8.193, 6.123, 6.078], [9.105, 8.671, 5.552], [1.439, 2.581, 11.18], [6.091, 3.646, 16.057], [9.338, 0.432, 9.829], [3.708, 8.367, 15.719], [9.963, 10.041, 5.864], [0.976, 9.902, 5.345], [5.645, 8.907, 6.637], [2.952, 1.328, 8.537], [2.127, 1.892, 14.901], [2.615, 2.478, 12.324], [4.92, 5.752, 10.862], [4.682, 10.064, 9.917], [10.089, 0.336, 11.271], [6.035, 3.078, 14.534], [7.534, 9.192, 14.176], [2.338, 2.895, 6.116], [7.83, 7.828, 12.144], [3.934, 6.635, 9.927], [6.376, 2.787, 9.984], [3.351, 7.867, 7.711], [0.69, 3.065, 5.983], [9.98, 10.101, 7.487], [4.397, 5.188, 6.226], [2.805, 2.973, 13.943], [5.832, 9.127, 9.236], [5.406, 6.69, 12.126], [5.934, 4.643, 6.023], [2.359, 10.478, 5.96], [3.961, 5.355, 7.794], [3.424, 9.337, 5.538], [2.252, 0.192, 7.592], [2.692, 1.472, 5.365], [4.458, 0.77, 8.8], [8.807, 7.499, 6.685], [10.143, 7.243, 7.548], [4.354, 6.725, 5.611], [0.87, 8.38, 9.624], [9.857, 6.201, 10.048], [4.502, 2.687, 14.011], [9.003, 0.622, 8.268], [7.481, 0.161, 7.838], [0.977, 10.03, 11.448], [3.921, 5.094, 23.226], [5.071, 3.343, 23.651], [0.246, 8.676, 19.419], [5.81, 3.401, 18.153], [5.531, 10.404, 18.243], [0.235, 3.369, 17.9], [10.321, 3.353, 23.655], [1.369, 10.313, 20.063], [1.171, 6.88, 20.019], [1.859, 3.322, 19.962], [2.629, 3.351, 23.602], [9.333, 5.3, 12.423], [5.392, 5.095, 21.837], [3.683, 7.218, 19.519], [9.166, 10.067, 19.614], [5.39, 8.596, 21.834], [10.318, 10.352, 23.65], [8.205, 1.146, 16.002], [7.876, 10.35, 23.6], [7.918, 8.6, 21.643], [5.392, 1.598, 21.832], [6.505, 3.984, 13.224], [2.626, 10.348, 23.597], [6.698, 10.314, 19.949], [6.855, 5.299, 17.982], [2.67, 1.603, 21.642], [2.378, 4.503, 14.023], [2.668, 8.602, 21.638], [1.592, 4.829, 17.802], [5.068, 10.347, 23.647], [5.066, 6.845, 23.65], [4.843, 8.674, 14.53], [5.265, 6.683, 18.445], [1.256, 10.353, 22.124], [2.682, 1.342, 19.49], [7.919, 5.099, 21.645], [10.317, 6.849, 23.651], [9.815, 0.014, 15.804], [7.874, 6.853, 23.6], [2.227, 7.982, 15.175], [6.51, 3.347, 22.125], [8.23, 1.425, 19.63], [1.26, 3.353, 22.126], [7.161, 1.633, 17.89], [6.509, 6.734, 20.067], [7.921, 1.602, 21.644], [4.483, 1.823, 18.476], [7.878, 3.35, 23.602], [2.483, 5.29, 19.432], [3.919, 8.596, 23.223], [9.169, 8.6, 23.228], [8.198, 5.663, 19.542], [6.506, 6.847, 22.126], [9.172, 5.099, 23.229], [2.625, 6.852, 23.593], [3.924, 1.596, 23.226], [6.719, 10.222, 16.445], [7.338, 5.844, 12.717], [6.507, 10.348, 22.125], [0.14, 8.602, 21.838], [1.522, 1.636, 17.872], [6.85, 3.288, 19.914], [0.804, 8.928, 17.613], [3.903, 10.018, 19.528], [9.173, 1.602, 23.229], [6.616, 8.266, 15.884], [0.142, 1.606, 21.839], [2.67, 5.097, 21.64], [1.255, 6.851, 22.122], [4.355, 4.751, 18.688], [7.06, 1.812, 14.496], [0.14, 5.101, 21.836], [5.802, 8.82, 12.634], [3.5, 8.644, 20.179], [9.331, 2.869, 16.449], [7.144, 6.388, 14.552], [5.075, 2.528, 11.641], [3.641, 9.738, 16.632], [1.607, 0.292, 16.204], [6.062, 8.474, 18.017], [10.184, 8.109, 15.928], [9.719, 2.598, 19.398], [8.485, 5.231, 16.127], [9.451, 5.007, 18.182], [8.254, 7.477, 16.628], [10.308, 6.015, 15.345], [1.301, 6.383, 13.722], [8.137, 8.911, 20.042], [4.638, 7.183, 16.462], [1.988, 7.587, 11.97], [8.941, 7.558, 19.534]]}, "structure_after_r2SCAN": {"cell_angstrom": [10.5, 10.5, 29.0], "elements": "O O O O O Si Si Si Si O Si Si O O O O O O O O Si Si O O Si Si O O O O Si O O Si Si O O Si O O Si Si Si Si O Si O O O O O O Si Si O O O Si O O O O O Si O O O O O Si O O Hf O Hf Hf Hf Hf O O O O O O O O O O O Hf O O O O O O O O O O O O O O Hf Hf Hf O O O O O Hf Hf Hf O O O O O Hf Hf Hf Hf Hf Hf O Hf O Hf Hf O O O O O Hf Hf O O Hf O O O Gd Be O O Gd O Gd O Gd O Gd O O O Gd Be O O O", "tags": "0110100111100100111001010110001111000011111110111000011100000000001110012211112111212112212221211212122112122121212112121221222211221111212221121111111111111111111", "positions_angstrom": [[1.5, 6.109, 8.68], [8.754, 3.915, 10.302], [8.978, 10.31, 12.268], [9.453, 1.032, 5.353], [3.268, 9.345, 10.284], [4.208, 8.184, 6.358], [9.647, 2.476, 6.148], [8.688, 8.897, 13.029], [1.816, 8.801, 10.888], [5.221, 0.135, 11.316], [7.29, 4.051, 9.608], [3.072, 6.487, 8.547], [7.533, 4.379, 8.049], [4.237, 4.34, 11.104], [8.498, 3.562, 5.734], [2.8, 2.696, 7.672], [2.187, 1.796, 9.918], [0.874, 4.151, 10.932], [10.008, 8.262, 13.642], [9.347, 2.106, 7.711], [7.524, 4.675, 6.463], [9.886, 4.866, 10.94], [7.769, 8.031, 7.792], [0.088, 1.893, 11.625], [6.704, 9.218, 7.822], [0.261, 7.055, 9.005], [6.54, 5.382, 10.328], [3.265, 4.152, 5.588], [8.193, 6.123, 6.078], [9.105, 8.671, 5.552], [1.461, 2.623, 11.153], [6.12, 3.807, 15.97], [9.34, 0.458, 9.824], [3.665, 8.476, 15.676], [9.963, 10.041, 5.864], [0.976, 9.902, 5.345], [5.645, 8.907, 6.637], [2.952, 1.328, 8.537], [2.131, 1.994, 14.832], [2.637, 2.524, 12.287], [4.931, 5.727, 10.81], [4.673, 10.061, 9.89], [10.093, 0.397, 11.26], [6.04, 3.204, 14.46], [7.471, 9.259, 14.094], [2.338, 2.895, 6.116], [7.815, 7.894, 12.045], [3.943, 6.648, 9.915], [6.456, 2.754, 9.97], [3.351, 7.867, 7.711], [0.69, 3.065, 5.983], [9.98, 10.101, 7.487], [4.397, 5.188, 6.226], [2.824, 3.059, 13.877], [5.827, 9.118, 9.232], [5.411, 6.651, 12.082], [5.934, 4.643, 6.023], [2.359, 10.478, 5.96], [3.961, 5.355, 7.794], [3.424, 9.337, 5.538], [2.252, 0.192, 7.592], [2.692, 1.472, 5.365], [4.458, 0.77, 8.8], [8.807, 7.499, 6.685], [10.143, 7.243, 7.548], [4.354, 6.725, 5.611], [0.869, 8.401, 9.612], [9.862, 6.232, 10.047], [4.509, 2.797, 13.978], [9.003, 0.622, 8.268], [7.481, 0.161, 7.838], [0.976, 10.08, 11.424], [3.944, 5.326, 23.101], [5.094, 3.575, 23.526], [0.257, 8.881, 19.344], [5.794, 3.588, 18.067], [5.491, 10.604, 18.145], [0.223, 3.537, 17.762], [10.344, 3.585, 23.53], [1.349, 10.547, 19.947], [1.197, 7.104, 19.915], [1.847, 3.541, 19.862], [2.652, 3.583, 23.476], [9.366, 5.344, 12.412], [5.414, 5.326, 21.712], [3.695, 7.416, 19.436], [9.111, 10.213, 19.486], [5.413, 8.828, 21.709], [10.34, 10.584, 23.524], [8.178, 1.308, 15.928], [7.898, 10.582, 23.475], [7.94, 8.832, 21.518], [5.415, 1.83, 21.707], [6.531, 4.082, 13.154], [2.649, 10.58, 23.472], [6.611, 10.632, 19.85], [6.814, 5.474, 17.901], [2.693, 1.835, 21.517], [2.392, 4.583, 13.956], [2.691, 8.834, 21.512], [1.562, 5.03, 17.707], [5.091, 10.578, 23.522], [5.088, 7.076, 23.524], [4.792, 8.767, 14.481], [5.259, 6.868, 18.375], [1.279, 10.585, 21.999], [2.669, 1.569, 19.374], [7.942, 5.331, 21.52], [10.34, 7.081, 23.526], [9.736, 0.135, 15.754], [7.897, 7.085, 23.475], [2.18, 8.089, 15.15], [6.532, 3.579, 22.0], [8.206, 1.586, 19.512], [1.282, 3.585, 22.001], [7.151, 1.845, 17.78], [6.544, 6.978, 19.956], [7.944, 1.834, 21.519], [4.466, 2.038, 18.382], [7.901, 3.582, 23.476], [2.478, 5.494, 19.313], [3.942, 8.828, 23.098], [9.192, 8.831, 23.103], [8.17, 5.822, 19.436], [6.528, 7.078, 22.0], [9.195, 5.331, 23.104], [2.648, 7.083, 23.468], [3.947, 1.828, 23.1], [6.69, 10.402, 16.357], [7.359, 5.916, 12.634], [6.53, 10.58, 22.0], [0.163, 8.834, 21.713], [1.547, 1.847, 17.753], [6.864, 3.52, 19.802], [0.79, 9.076, 17.546], [3.865, 10.227, 19.402], [9.196, 1.834, 23.104], [6.564, 8.453, 15.824], [0.165, 1.837, 21.713], [2.693, 5.328, 21.515], [1.277, 7.082, 21.996], [4.338, 4.945, 18.594], [7.047, 1.926, 14.409], [0.163, 5.332, 21.711], [5.723, 8.806, 12.554], [3.493, 8.855, 20.054], [9.326, 3.015, 16.329], [7.115, 6.506, 14.425], [5.127, 2.492, 11.615], [3.632, 9.862, 16.567], [1.561, 0.398, 16.125], [6.011, 8.678, 17.94], [10.123, 8.202, 15.886], [9.737, 2.675, 19.219], [8.378, 5.306, 16.033], [9.412, 5.115, 18.118], [8.15, 7.588, 16.559], [10.251, 6.084, 15.318], [1.245, 6.421, 13.68], [8.209, 8.991, 19.936], [4.606, 7.31, 16.425], [1.999, 7.651, 11.962], [8.999, 7.691, 19.447]]}, "run_times": ["melt and quench of 2 cells with the learned potential PET-MAD, 64 runs (163 atoms): 2,070 to 7,181 s each on 4 vCPUs (AMD EPYC, Intel Xeon).", "r²SCAN relaxation in VASP, 127 runs (163 atoms): 736 to 7,932 s each on 16 vCPUs (AMD EPYC, Intel Xeon).", "HSE06 single point in VASP, 4 runs (163 atoms): 1,262 to 3,246 s each on 16 vCPUs (AMD EPYC)."]}